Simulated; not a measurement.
{"formula": "Na3VS4", "space_group": "P-42_1c", "property": "spin–orbit splittings at the band edges", "method": {"name": "r²SCAN with spin–orbit coupling", "program": "dft", "known_error": "In our tests on 11 semiconductors with no atom heavier than tellurium, r²SCAN's split-off energies were typically 5% under the measured ones (in Carrier and Wei, arXiv:cond-mat/0403409), while its gaps are usually too narrow, and its spin splittings have had only one test against measurement (Sakano et al., arXiv:1205.3005)."}, "notes": ["The bands, and so the gap, were made self-consistent with spin–orbit coupling, with no atom moved.", "Coordinates of k are in the reciprocal axes of the conventional cell.", "The remaining notes are on the crystal's structure and ground state.", "The gap in r²SCAN is typically 20 to 30% too narrow, by our tests."], "caution": "The crystal's structure or ground state is in some doubt; see the notes after the results.", "values": {"r²SCAN_gap_without_the_coupling_eV": 1.75, "r²SCAN_gap_with_the_coupling_eV": 1.74, "valence_top_at": "near k = (0, 0, 0.42)", "conduction_bottom_at": "Γ", "valence_spin_splitting_meV": 0, "conduction_spin_splitting_meV": 0, "conduction_spin_splitting_coefficient_α_eV_Å": "under 0.05"}, "measured": ["Measured: optical gap 2.1 eV (roughly, at an unstated temperature, by diffuse reflectance, on a powder)."], "structure": {"cell": {"a": 13.464, "c": 7.938}, "sites": [["Na", "4c", 0, 0, 0.2087], ["Na", "4d", 0, 0.5, 0.0774], ["Na", "8e", 0.0447, 0.2551, 0.355], ["Na", "8e", 0.2002, 0.7529, 0.0662], ["V", "8e", 0.0113, 0.7382, 0.781], ["S", "8e", 0.0091, 0.1867, 0.0146], ["S", "8e", 0.0798, 0.8384, 0.6053], ["S", "8e", 0.1084, 0.6129, 0.8207], ["S", "8e", 0.1289, 0.3107, 0.6784]], "relaxed_in": "r²SCAN", "starting_structure": "a measured one from the Crystallography Open Database"}, "ground_state": {"method": "r²SCAN", "program": "dft", "energy_above_hull_meV_per_atom": 0, "magnetic_order": "none"}, "notes_on_the_results": {"notes": ["Without the coupling, neither edge is a threefold level that lies clear of the other bands, so no split-off energy is given.", "Spins at the valence edge: the band's two branches lie within 1 meV of each other. The edge lies 0.066 Å⁻¹ from Z, where time reversal makes them meet, and 9.0 meV higher than the band there. That is more than the splitting, so the edge has been moved by something else, and no linear coefficient describes it.", "Spins at the conduction edge: the band's two branches lie within 1 meV of each other. Near Γ they have no splitting that is linear in k, or one with a coefficient under 0.05 eV Å. The fit gives about 0.009, which is too small to be resolved here.", "The remaining notes are on the crystal's structure and ground state.", "Learned potentials relaxed some other structures of this formula and put them higher, and DFT didn't calculate them, so one may still be lower."]}, "run_times": {"this_property": ["r²SCAN+SOC single point with band energies (64 atoms, 8 k-points, with a search for the band edges over many further k-points): 14 min on 16 vCPUs (Intel Xeon)."]}}